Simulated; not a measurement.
{"formula": "TaVMn2", "space_group": "P4/mmm", "property": "plasma frequency and Fermi velocity", "method": {"name": "r²SCAN", "program": "The DFT code and BoltzTraP2 26.3.1", "known_error": "In our tests on 28 metals, its plasma frequencies missed the measured ones by 13% in the median and were mostly too high, most of all in the magnets Fe and FeSn, at 1.7 and 2.6 times the measured."}, "notes": ["BoltzTraP2 interpolated the bands from 6080 irreducible k-points. The sums over the Fermi surface are at 300 K, without spin–orbit coupling. The plasma frequency is Drude's, unscreened. All electrons are taken to have one mean free path λ, which isn't calculated. Correlations that make electrons heavier are left out."], "structure": {"cell": {"a": 2.958, "c": 5.909}, "sites": [["Ta", "1a", 0, 0, 0], ["V", "1b", 0, 0, 0.5], ["Mn", "2h", 0.5, 0.5, 0.2628]], "relaxed_in": "r²SCAN", "starting_structure": "a calculated one from the Alexandria database"}, "values": {"plasma_frequency_eV": 4.2, "rms_fermi_velocity_1e5_m_per_s": 5.89, "resistivity_times_mean_free_path_1e-16_ohm_m2": 17.3, "lowest_plasma_frequency_eV": 4.1, "highest_plasma_frequency_eV": 4.25, "resistivity_times_mean_free_path_along_best_axis_1e-16_ohm_m2": 17.2, "resistivity_times_mean_free_path_along_worst_axis_1e-16_ohm_m2": 17.5}, "ground_state": {"method": "r²SCAN", "program": "dft", "energy_above_hull_meV_per_atom": 88, "magnetic_order": "none"}, "notes_on_the_results": {"notes": ["The plasma frequency is 4.25 eV in the ab plane and 4.10 along c, with a root mean square of 4.20. On their own k-mesh, these sums have 0.25 states per eV and atom at the Fermi level.", "The resistivity times λ is 17.2 × 10⁻¹⁶ Ω m² in the ab plane and 17.5 along c, with a harmonic mean of 17.3."]}, "run_times": {"this_property": ["r²SCAN single point with band energies, 7 runs (4 atoms, 968 k-points): from 8 s (bands at 140 k-points) to 12 s (bands at 858 k-points) on 4 vCPUs (AMD EPYC), summing to 64 s.", "r²SCAN single point with band energies, 4 runs (4 atoms, 968 k-points): from 8 s (bands at 2,027 k-points) to 10 s (bands at 2,026 k-points) on 16 vCPUs (AMD EPYC), summing to 36 s.", "BoltzTraP2, band interpolation and Boltzmann transport, 4 runs (4 atoms, 6 bands): from 8 s (140 irreducible k-points) to 51 s (2,312 irreducible k-points) on 4 vCPUs (AMD EPYC), summing to 81 s.", "BoltzTraP2, band interpolation and Boltzmann transport (4 atoms, 6 bands, 6,080 irreducible k-points): 3.8 min on 32 vCPUs (AMD EPYC).", "Together these used 2.4 vCPU-hours."]}}